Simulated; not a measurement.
{"formula": "InN", "space_group": "P6_3mc", "property": "a dopant's or impurity's charge states, levels and formation energy", "of": {"defect": "C on In's site"}, "series": ["Guests on In's site in InN (P6_3mc)", "C on In's site in different crystals"], "results": {"r²SCAN": {"method": {"name": "r²SCAN supercell at one k-point, searched from several starting structures in PBEsol, corrected for its size, and set against HSE06's band edges, with the energies of the states that are stable or nearly so from a larger supercell of 140 atoms at four k-points", "program": "VASP 6.6.1 for the supercells and the alignment of the band edges, and our DFT code for the host's permittivities, gap in HSE06 and competing phases, with our own scripts for the search, the relaxations and the size correction", "known_error": "As it's run here, 16 levels of single donors were 0.12 eV from measured ones on average, or 39% of their mean depth. It gave no value for 4 more, which may be the harder ones. For impurities of all sorts it missed our pass mark in Ge, since it lacked over a fifth of the levels and it often mistook the change from one guest to another: 29 levels were 24% of the gap off on average, and mostly too high. The tests of the method as it's run here weren't blind: the calculation, and our rules for which values count, were refined after results on those cases had been seen, though nothing was fitted to them. With earlier builds and no larger supercell, a blind test missed our pass mark on 20 donors, whose depths were 0.15 eV from measured ones on average (75% of the mean depth). Formation energies were checked only for 8 interstitial 3d metals in Si, and were 0.43 eV (16%) from measured ones on average, and mostly too low.", "formation_energies": "They are VASP's, all raised by 0.03 eV, which is our DFT code's difference from it on single points at a charge of +1, each with its own elements. That is because VASP's PAW files here are lighter."}, "values": {"host_band_gap_in_HSE06_eV": 0.68, "stable_charges": [1, 0], "further_charges_may_be_stable": true, "transition_levels": [{"charges": "+1/0", "rests_on": "a hydrogen-like model with r²SCAN's band mass", "above_valence_band_eV": 0.67, "below_conduction_band_eV": 0.01, "kind": "shallow donor"}], "formation_energy_with_fermi_level_at_valence_band_top_eV": {"+1": 2.56, "0": 3.23}, "formation_energy_with_fermi_level_in_mid_gap_eV": 2.9, "growth_for_these_energies": {"chemical_potentials_from_elements_at_0_K_eV": {"C": 0.0, "In": 0.0}, "in_equilibrium_with": ["elemental C", "elemental In"]}}, "bader_charges": {"method": "Bader's partition of r²SCAN's density in our DFT code, on VASP's structures and spins, in units of e. They are usually much smaller than formal charges.", "by_the_cell's_charge": {"+1": {"guest": 1.23, "atom_that_it_replaces": 1.56, "nearest_neighbours": [{"element": "N", "count": 3, "mean_charge": -1.31, "in_the_perfect_crystal": -1.55}]}}}, "second_code": {"method": "Our DFT code repeated the stable states in r²SCAN as single points on VASP's structures and spins, with its own PAW files and its own energies of the elements. It then searched each for a lower electronic state, with the spin free and the atoms held. The structures, the band edges, any change in a larger supercell and any hydrogen-like estimate are taken from the first calculation, so those aren't checked.", "formation_energy_from_the_elements_in_mid_gap": {"VASP_eV": 2.87, "dft_eV": 2.9, "difference_as_percent": 1.2}, "search_by_charge": {"+1": "It found no state more than 0.05 eV lower."}}}, "HSE06": {"method": {"name": "HSE06 supercell at one k-point, with the atoms relaxed from where r²SCAN left them after a search in PBEsol, and corrected for its size, with r²SCAN's changes of energy in a larger supercell of 140 atoms at four k-points", "program": "Our DFT code, after the semilocal runs in VASP 6.6.1, with our own scripts for the search, the relaxations and the size correction", "known_error": "As it's run here, 19 levels of single donors were 0.10 eV from measured ones on average, or 32% of their mean depth. It gave no value for 1 more, which may be the harder ones. For impurities of all sorts it missed our pass mark in Ge, since it lacked over a fifth of the levels and it often mistook the change from one guest to another: 30 levels were 24% of the gap off on average, and mostly too high. The tests of the method as it's run here weren't blind: the calculation, and our rules for which values count, were refined after results on those cases had been seen, though nothing was fitted to them. With an earlier build of VASP, no larger supercell and the atoms held, a blind test missed our pass mark on 20 donors, whose depths were 0.13 eV from measured ones on average (59% of the mean depth)."}, "values": {"host_band_gap_eV": 0.68, "stable_charges": [1, 0], "further_charges_may_be_stable": true, "transition_levels": [{"charges": "+1/0", "rests_on": "a hydrogen-like model with r²SCAN's band mass", "above_valence_band_eV": 0.68, "below_conduction_band_eV": 0.0, "kind": "shallow donor"}]}}, "DD-RSH-CAM": {"method": {"name": "DD-RSH-CAM supercell at one k-point, with the atoms relaxed from where r²SCAN left them after a search in PBEsol, and corrected for its size, with r²SCAN's changes of energy in a larger supercell of 140 atoms at four k-points", "program": "Our DFT code, after the semilocal runs in VASP 6.6.1, with our own scripts for the search, the relaxations and the size correction", "known_error": "As it's run here, 20 levels of single donors were 0.15 eV from measured ones on average, or 50% of their mean depth, and mostly too deep. For impurities of all sorts it missed our pass mark in Ge, since it lacked over a fifth of the levels and it often mistook the change from one guest to another: 30 levels were 23% of the gap off on average, and mostly too high. The tests of the method as it's run here weren't blind: the calculation, and our rules for which values count, were refined after results on those cases had been seen, though nothing was fitted to them. With an earlier build of VASP, no larger supercell and the atoms held, a blind test missed our pass mark on 17 donors, whose depths were 0.19 eV from measured ones on average (79% of the mean depth)."}, "values": {"host_band_gap_eV": 0.68, "stable_charges": [1, 0], "further_charges_may_be_stable": true, "transition_levels": [{"charges": "+1/0", "rests_on": "a hydrogen-like model with r²SCAN's band mass", "above_valence_band_eV": 0.68, "below_conduction_band_eV": 0.0, "kind": "shallow donor"}]}}}, "agreement": "The functionals r²SCAN, HSE06 and DD-RSH-CAM agree that this defect can turn positive (a donor level), and that it is stable at a charge of +1 and 0. A level counts here however deep it is, and needn't dope the crystal. Further charges may be stable in each. The one level that can be compared is (+1/0): r²SCAN, HSE06 and DD-RSH-CAM make it shallow by the same hydrogen-like model, and differ by 1% of the gap. These results aren't independent: the hybrids start from r²SCAN's structures and spins, or from each other's, and try no other charge, and r²SCAN takes HSE06's band edges.", "formation_energy_from_the_elements_in_mid_gap": {"about": "The guest comes from its element at 0 K, and any atom that it replaces returns to its own, so no compound limits their chemical potentials. The Fermi level is in the middle of HSE06's gap, and each method has its own lowest charge there. The elements have r²SCAN's structures and magnetic orders in each method, but for weak moments and moves worth under 0.05 eV, and any change that r²SCAN found in a larger supercell is added in each. Unless it's noted otherwise, the r²SCAN and rev-vdW-DF2 values are VASP's, shifted by our DFT code's difference from it on single points in r²SCAN. The HSE06 value comes from the same code and supercells as its levels, with no dispersion forces. The rev-vdW-DF2 value comes from single points in VASP on r²SCAN's structures and spins, at each charge within 0.5 eV of the lowest in r²SCAN. HSE06's and rev-vdW-DF2's formation energies haven't been checked against measurements.", "r²SCAN": {"program": "VASP, shifted towards our DFT code", "charge": 1, "energy_eV": 2.9}, "HSE06": {"program": "our DFT code", "charge": 1, "energy_eV": 2.87, "by_charge_with_fermi_level_at_valence_band_top_eV": {"+1": 2.53}}, "rev-vdW-DF2": {"program": "VASP, shifted towards our DFT code", "charge": 1, "energy_eV": 2.23}, "agreement": {"on_the_sign": "they agree", "spread_eV": 0.67, "spread_as_percent_of_the_mean_size": 25}}, "explaining_quantities": {"about": "These are for the first supercell, and the charges that came out stable, except those whose energy is only an estimate. Each functional relaxes from the last one's structure, and stops once it's predicted to gain under 8 meV more (16 in r²SCAN, after its first step), so distances may be a few hundredths of an Å off its own minimum, or still the last one's. One k-point can split bonds that should be equal, by as much as 6% for a soft centre in a narrow gap, and so a splitting of that size doesn't show a real distortion. A guest's move off its site may be false too. Orbitals are Kohn–Sham ones at the supercell's one k-point, which misses the band edges, and count from that functional's own valence-band top with no correction for the cell's charge, so they aren't transition levels. The nearest atoms needn't all be bonded.", "host_band_edges_on_r²SCAN's_structure_with_the_mean_potentials_aligned": {"r²SCAN": {"valence_band_top_eV": 0.0, "conduction_band_bottom_eV": 0.08}, "HSE06": {"valence_band_top_eV": -0.49, "conduction_band_bottom_eV": 0.19}}, "host_static_permittivity_in_HSE06_principal_values": [12.0, 12.0, 13.5], "r²SCAN": {"moments_and_shares": "within VASP's atomic spheres", "nearest_atoms_of_the_replaced_atom_Å": {"N": [2.16, 2.16, 2.16, 2.17]}, "by_charge": {"+1": {"nearest_atoms_Å": {"N": [1.41, 1.41, 1.41, 2.96]}, "guest_off_its_site_Å": 0.65, "largest_move_of_a_host_atom_Å": 0.66, "the_cell's_moment_μB": 0, "highest_filled_orbital": {"eV": 0.17, "percent_on_the_guest": 0}, "lowest_empty_orbital": {"eV": 1.23, "percent_on_the_guest": 1}}}}, "HSE06": {"moments_and_shares": "Hirshfeld's and Voronoi's, in our DFT code", "nearest_atoms_of_the_replaced_atom_Å": {"N": [2.16, 2.16, 2.16, 2.17]}, "by_charge": {"+1": {"nearest_atoms_Å": {"N": [1.41, 1.41, 1.41], "In": [2.99]}, "guest_off_its_site_Å": 0.69, "largest_move_of_a_host_atom_Å": 0.66, "the_cell's_moment_μB": 0, "highest_filled_orbital": {"eV": 0.22, "percent_on_the_guest": 1}, "lowest_empty_orbital": {"eV": 1.85, "percent_on_the_guest": 1}}}}, "DD-RSH-CAM": {"moments_and_shares": "Hirshfeld's and Voronoi's, in our DFT code", "nearest_atoms_of_the_replaced_atom_Å": {"N": [2.16, 2.16, 2.16, 2.17]}, "by_charge": {"+1": {"nearest_atoms_Å": {"N": [1.41, 1.41, 1.41], "In": [2.99]}, "guest_off_its_site_Å": 0.69, "largest_move_of_a_host_atom_Å": 0.66, "the_cell's_moment_μB": 0, "highest_filled_orbital": {"eV": 0.21, "percent_on_the_guest": 1}, "lowest_empty_orbital": {"eV": 2.03, "percent_on_the_guest": 1}}}}}, "structure": {"host": {"relaxed_in": "r²SCAN", "relaxed_by": "our DFT code", "cell": {"a": 3.547, "c": 5.722}, "sites": [["In", "2b", "1/3", "2/3", 0], ["N", "2b", "1/3", "2/3", 0.3794]], "starting_structure": "a measured one from the Crystallography Open Database"}, "defect_in_r²SCAN": {"supercell_vectors_Å": [[10.642, 0.0, 0.0], [5.321, 9.217, 0.0], [0.0, 0.0, 11.444]], "the_16_nearest_atoms_from_the_guest_by_charge_Å": {"+1": [["N", -0.37, 1.2, -0.65], ["N", -0.31, -0.18, 1.37], ["N", 0.86, -0.92, -0.65], ["N", -2.44, -1.41, -0.89], ["In", 3.01, -0.24, -0.18], ["In", 1.3, 2.73, -0.18], ["In", 1.27, -1.32, 2.56], ["In", -0.5, 1.75, 2.57], ["In", -0.53, 1.59, -2.98], ["In", 1.12, -1.26, -2.98], ["In", -2.32, 2.64, -0.18], ["In", 1.13, -3.34, -0.18], ["In", -2.27, -1.31, 2.38], ["N", 1.28, 2.78, 1.97], ["N", 3.05, -0.29, 1.97], ["N", 3.06, 1.76, -0.92]]}}}, "notes": {"on all the methods": ["Charges from +1 to −1 were calculated, in a supercell of 72 atoms whose images lie 10.6 Å apart. There, at one mean-value k-point, away from Γ, VASP relaxed 25 defect structures with PBEsol, and then, with r²SCAN, the best at each charge that the defect held. A relaxation stops, often at its first step in the second functional, once it is predicted to gain under 4 meV more in the first or 8 meV in the second (16 after its first step), and that gain is counted. One that runs out of steps may have up to 50 meV left. The size correction (after Kumagai and Oba) uses a static permittivity of 12.0 to 13.5 by axis, from our DFT code's perturbation theory with HSE06. That permittivity may not be converged. Of the structures in PBEsol, 12 began from random distortions, at a charge of +1. Where PBEsol left other forms near the best there, the lowest few were relaxed in r²SCAN too. That stage, with its finds carried to nearby charges, lowered the first supercell's own state by 0.13 eV at +1.", "At a charge of −1 the extra electrons spread widely from each of the search's usual starting structures that settled in PBEsol, whose conduction band lies too low. So four distorted starting structures were relaxed again at a k-point where that band lies 1.12 eV higher. None gave a settled structure with those electrons localised in the gap. A DX centre isn't ruled out.", "With so narrow a gap in r²SCAN the bands are far from parabolic, so the band mass is rough, and so is a shallow level's depth.", "Only the nearest neighbours are listed, so longer bonds may be left out.", "Every value leaves out spin–orbit coupling.", "The host was relaxed with its symmetry kept. On a coarser k-mesh that both codes took, VASP's gap with the supercell's PAW files differs from our DFT code's in HSE06 by −0.010 eV (−1.4%), and in DD-RSH-CAM by +0.002 eV (+0.3%).", "DD-RSH-CAM's share of exact exchange comes from the electronic permittivity in HSE06, since r²SCAN nearly closes the gap, and wasn't made self-consistent. Fitted to the screening in the random-phase approximation on r²SCAN's bands, its inverse range is 1.35 Å⁻¹.", "The search can still miss a lower structure. In 91 settled defects of a random sample, twelve further random starting structures at each charge that they held lowered the least energy at some Fermi level by over 0.1 eV in 11, in r²SCAN's first supercell. The median of those falls was 0.4 eV (17% of the gap), and the largest 1.9 eV. Counting unstable charges too, 27 of 424 states fell by over 0.1 eV. This record's values include no such further random structures.", "At a charge of +1, the stage with random starts replaced the search's earlier state, for a gain of under 0.5 eV. That earlier state didn't go on to any larger supercell or hybrid, where it could be the lower. ", "To scale any error here, 0.1 eV is 15% of this crystal's gap in HSE06. The tests and other runs of ours that the methods' notes cite mostly used earlier builds of the programs."], "on r²SCAN": ["Aligned by the mean electrostatic potential, HSE06's valence-band top lies 0.49 eV below r²SCAN's, and its conduction-band bottom 0.11 eV above r²SCAN's, whose gap is 0.08 eV with the supercell's settings. Unless it is said below, a deep level stays put while those edges move, so its depth changes by that edge's shift.", "With r²SCAN, VASP also relaxed the states that are stable or nearly so in a larger supercell, of 140 atoms whose images lie 13.6 Å apart, and corrected them likewise. That changed their energies by +0.13 eV at +1. In that cell they and the perfect crystal were last relaxed with four k-points in place of one, which by itself changed their energies by up to 0.01 eV. The results include those changes, while the structures are the first cell's. Any other charge takes the change of the nearest one that was repeated. Counting from the valence-band top, the first cell alone gave (+1/0) shallow, under 0.01 eV from the conduction-band bottom by a hydrogen-like model. A still larger cell might move the formation energy by up to as much again, either way.", "The level (+1/0) is shallow: no deeper state of its electron was found by a search that began in PBEsol, and a hydrogen-like model with a calculated band mass of 0.062 free-electron masses binds it by under 0.01 eV.", "At a charge of +1, it has 3 N at 1.41 Å, where In had 4 N at 2.16 Å (of which 1 N is now 2.96 Å away), and lies 0.7 Å off the site.", "By these energies the crystal can't form from N₂ at 1000 K and 1 bar (−1.03 eV for N), so the growth that needs the least of that gas is taken, whether or not it is the best.", "These further numbers aren't settled. A state at a charge of 0 isn't counted, since some of the charge is in a band. If it is counted, then by r²SCAN's own states, at +1, 0 and −1, (+1/0) lies 1.65 eV inside the conduction band. A carrier in a wide orbital is counted from its band edge there, and moves with it from r²SCAN to HSE06. The energy of so spread an electron depends on the cell. At its one k-point, the perfect crystal's lowest empty level lies 1.29 eV above the conduction-band bottom.", "The chemical potentials rest on energies at 0 K in r²SCAN, by our DFT code, of the elements, the host and any competing phases, each relaxed within its symmetry and searched for lower magnetic states in small cells. Those phases were picked from lists of known and predicted crystals by earlier calculations and learned potentials' estimates, so one may have been missed. Unmeasured cells that seem to be only the host with a little of the guest weren't counted."], "on HSE06": ["Our DFT code then relaxed the perfect cell and two of the defect's structures in HSE06, on the same lattice. The perfect cell's atoms hardly moved. The valence-band top and the gap of 0.68 eV are HSE06's by our DFT code for the crystal's own cell, whose atoms were relaxed likewise, but on a k-mesh and with its symmetry kept. That hardly changed the gap.", "At each structure's end our DFT code searched for a lower electronic state, with the net spin free. The atoms were held in that search, so it can miss a state that is lower only once they have moved. For the states that count it found none more than 0.03 eV lower.", "With r²SCAN, VASP also relaxed the states that are stable or nearly so in a larger supercell, of 140 atoms whose images lie 13.6 Å apart, and corrected them likewise. That changed their energies by +0.13 eV at +1. In that cell they and the perfect crystal were last relaxed with four k-points in place of one, which by itself changed their energies by up to 0.01 eV. HSE06 wasn't run in that cell, and its energies at those charges are given the same changes. Any other charge takes the change of the nearest one that was repeated.", "As the Fermi level rises through the gap, the defect's charge goes from +1 to 0. (+1/0) is shallow: no deeper state of its electron was found, and a hydrogen-like model with a calculated band mass of 0.062 free-electron masses binds it by under 0.01 eV. No negative state was found to be stable in the gap.", "Counting from the valence-band top, the study from r²SCAN's energies, in the same gap, has (+1/0) shallow, under 0.01 eV from the conduction-band bottom by a hydrogen-like model.", "At a charge of +1, it has 3 N at 1.41 Å, where In had 4 N at 2.16 Å (of which 1 N is now 3.12 Å away), and lies 0.7 Å off the site.", "In HSE06 some of the charge is in a band at a charge of 0, so that state is left out.", "The defect's own relaxation in HSE06 gained 0.07 eV at +1.", "These further numbers aren't settled. A state at a charge of 0 isn't counted, since some of the charge is in a band. If it is counted, then by HSE06's own states, at +1 and 0, (+1/0) lies 1.07 eV inside the conduction band. The energy of so spread an electron depends on the cell. At its one k-point, the perfect crystal's lowest empty level lies 1.30 eV above the conduction-band bottom, and the electron gains up to 0.12 eV by exchange with itself.", "A shallow level's depth isn't the hybrid's own, since the model takes the mass and permittivity that the study in r²SCAN used."], "on DD-RSH-CAM": ["Our DFT code then relaxed the perfect cell and two of the defect's structures in DD-RSH-CAM, on the same lattice. The perfect cell's atoms hardly moved. The valence-band top and the gap of 0.68 eV are DD-RSH-CAM's by our DFT code for the crystal's own cell, whose atoms were relaxed likewise, but on a k-mesh and with its symmetry kept. That hardly changed the gap. DD-RSH-CAM's share of exact exchange falls from 100% at short range to 14% at long range, which is the inverse of the crystal's electronic permittivity, and is half way between at 0.4 Å.", "At each structure's end our DFT code searched for a lower electronic state, with the net spin free. The atoms were held in that search, so it can miss a state that is lower only once they have moved. For the states that count it found none more than 0.03 eV lower.", "With r²SCAN, VASP also relaxed the states that are stable or nearly so in a larger supercell, of 140 atoms whose images lie 13.6 Å apart, and corrected them likewise. That changed their energies by +0.13 eV at +1. In that cell they and the perfect crystal were last relaxed with four k-points in place of one, which by itself changed their energies by up to 0.01 eV. DD-RSH-CAM wasn't run in that cell, and its energies at those charges are given the same changes. Any other charge takes the change of the nearest one that was repeated.", "As the Fermi level rises through the gap, the defect's charge goes from +1 to 0. (+1/0) is shallow: no deeper state of its electron was found, and a hydrogen-like model with a calculated band mass of 0.062 free-electron masses binds it by under 0.01 eV. No negative state was found to be stable in the gap.", "Counting from the valence-band top, the study from r²SCAN's energies, in HSE06's gap of 0.7 eV, has (+1/0) shallow, under 0.01 eV from the conduction-band bottom by a hydrogen-like model.", "At a charge of +1, it has 3 N at 1.41 Å, where In had 4 N at 2.16 Å (of which 1 N is now 3.12 Å away), and lies 0.7 Å off the site.", "In DD-RSH-CAM some of the charge is in a band at a charge of 0, so that state is left out.", "The defect's own relaxation in DD-RSH-CAM gained 0.07 eV at +1.", "These further numbers aren't settled. A state at a charge of 0 isn't counted, since some of the charge is in a band. If it is counted, then by DD-RSH-CAM's own states, at +1 and 0, (+1/0) lies 1.10 eV inside the conduction band. The energy of so spread an electron depends on the cell. At its one k-point, the perfect crystal's lowest empty level lies 1.47 eV above the conduction-band bottom, and the electron gains up to 0.24 eV by exchange with itself.", "A shallow level's depth isn't the hybrid's own, since the model takes the mass and permittivity that the study in r²SCAN used."]}, "run_times": ["HSE06 single point, with a search for lower states, in our DFT code (72 atoms): 370 s on 8 vCPUs (AMD EPYC).", "HSE06 relaxation, with a search for lower states, in our DFT code, 3 runs (72 atoms): 177 to 990 s each on 8 vCPUs (AMD EPYC, Intel Xeon).", "HSE06 band edges of the host in our DFT code (4 atoms): 7 s on 16 vCPUs (AMD EPYC).", "HSE06 relaxation of the host's own cell in our DFT code (4 atoms): 11 s on 8 vCPUs (AMD EPYC).", "DD-RSH-CAM single point, with a search for lower states, in our DFT code (72 atoms): 1,357 s on 8 vCPUs (Intel Xeon).", "DD-RSH-CAM relaxation, with a search for lower states, in our DFT code, 3 runs (72 atoms): 255 to 1,475 s each on 8 vCPUs (AMD EPYC, Intel Xeon).", "DD-RSH-CAM band edges of the host in our DFT code, 2 runs (4 atoms): 10 to 19 s each on 16 vCPUs (AMD EPYC, Intel Xeon).", "DD-RSH-CAM relaxation of the host's own cell in our DFT code (4 atoms): 12 s on 8 vCPUs (AMD EPYC).", "HSE06 single point of a reference in our DFT code, 2 runs (1 to 4 atoms): 24 to 26 s each on 8 vCPUs (AMD EPYC).", "r²SCAN single point, with a search for lower states, in our DFT code, 2 runs (72 atoms): 50 to 64 s each on 8 vCPUs (AMD EPYC).", "r²SCAN single point of a reference in our DFT code, 2 runs (1 to 4 atoms): 4 to 5 s each on 8 vCPUs (AMD EPYC)."]}